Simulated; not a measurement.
{"formula": "K2LiMnCl6", "space_group": "P-3m1", "property": "plasma frequency and Fermi velocity", "method": {"name": "r²SCAN+U+rVV10 (U = 1.7 eV on Mn)", "program": "The DFT code and BoltzTraP2 26.3.1", "known_error": "In our tests on 28 metals, its plasma frequencies missed the measured ones by 13% in the median and were mostly too high, most of all in the magnets Fe and FeSn, at 1.7 and 2.6 times the measured."}, "notes": ["BoltzTraP2 interpolated the bands from 754 irreducible k-points. The sums over the Fermi surface are at 300 K, without spin–orbit coupling. The plasma frequency is Drude's, unscreened. All electrons are taken to have one mean free path λ, which isn't calculated. Correlations that make electrons heavier are left out.", "These figures depend on the U, and this method can leave a real Mott insulator metallic.", "These are the figures of the magnetic order that is given, and can change much with that order.", "The remaining notes are on the crystal's structure and ground state.", "r²SCAN+U+rVV10 can choose the wrong magnetic order, or give one to a crystal that really has none."], "caution": "Some of these results are doubtful; see the notes after them.", "values": {"plasma_frequency_eV": 1.0, "rms_fermi_velocity_1e5_m_per_s": 2.0, "resistivity_times_mean_free_path_1e-16_ohm_m2": 99.9, "lowest_plasma_frequency_eV": 0.11, "highest_plasma_frequency_eV": 1.23, "resistivity_times_mean_free_path_along_best_axis_1e-16_ohm_m2": 66.9, "resistivity_times_mean_free_path_along_worst_axis_1e-16_ohm_m2": null, "spin_polarisation_of_current_percent": 100}, "structure": {"cell": {"a": 6.769, "c": 5.953}, "sites": [["K", "2d", "1/3", "2/3", 0.2749], ["Li", "1a", 0, 0, 0], ["Mn", "1b", 0, 0, 0.5], ["Cl", "6i", 0.1654, 0.8346, 0.7369]], "relaxed_in": "r²SCAN+U+rVV10 (U = 1.7 eV on Mn)", "starting_structure": "a calculated one, made by putting other elements into a structure from the Materials Project or the Crystallography Open Database and relaxing it with the learned potential PET-OMat"}, "ground_state": {"method": "r²SCAN+U+rVV10", "program": "dft", "energy_above_hull_meV_per_atom": 27, "magnetic_order": "ferromagnetic", "kind_of_order_is_decided_in_this_method": false}, "notes_on_the_results": {"notes": ["The plasma frequency is 1.23 eV in the ab plane and 0.11 along c, with a root mean square of 1.00.", "The resistivity times λ is 66.9 × 10⁻¹⁶ Ω m² in the ab plane and 7600 along c, with a harmonic mean of 99.9. A product of over 999 isn't given as a value, since it is only rough, and the k-mesh's noise can make it far too low.", "The mean plasma frequency is 1.00 eV for the majority spin and 0.00 eV for the minority spin, which add in squares. In these sums the two spins have 0.23 and 0.00 states per eV and atom. With one relaxation time, the current's spin polarisation is 100%, in favour of the majority spin.", "A plasma frequency under 0.2 eV may be mostly the k-mesh's noise.", "In this method it has few carriers, whose number rests on a slight overlap of the bands, so these figures are only rough.", "The remaining notes are on the crystal's structure and ground state.", "The magnetic order is undecided, since the lowest states are too close to rank with confidence.", "The Mn ions lie on a symmetry axis and, by a rough count from the net moment, may have their d level partly filled. Uniform strains that split it led to no clearly lower state, but no run started from a Jahn–Teller distortion that alternates from ion to ion. So r²SCAN+U+rVV10 could have missed a gap that needs such a distortion, or an order of the orbitals or charges.", "The crystal comes out as a metal with its U, which suits insulators: a U favours moments, and an order of charges or orbitals that would open a gap can be missed."]}, "run_times": {"this_property": ["r²SCAN+U+rVV10 single point with band energies, 7 runs (10 atoms, 486 k-points, spin-polarised): from 11 s (bands at 119 k-points) to 22 s (bands at 754 k-points) on 16 vCPUs, summing to 1.7 min.", "BoltzTraP2, band interpolation and Boltzmann transport, 4 runs (10 atoms, 2 bands): from 2 s (51 irreducible k-points) to 4 s (754 irreducible k-points) on 4 vCPUs (AMD EPYC), summing to 11 s.", "Together these used 28 vCPU-minutes."]}}